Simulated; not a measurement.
{"formula": "MnPd", "space_group": "P4/mmm", "property": "core-level shift in X-ray photoemission", "of": {"line": "Pd 3d", "reference": "palladium, in space group 225"}, "method": {"name": "r²SCAN without spin–orbit coupling, with a core electron lifted to the Fermi level on one atom in a supercell of 32 atoms, and the valence electrons relaxed (ΔSCF). Our own script subtracts the reference crystal's result", "program": "VASP 6.6.1", "known_error": "Our only tests on magnets were ten lines of Fe, Co, Ni, NiO, Co₃Sn₂S₂, CuBi₂O₄ and VN (to which r²SCAN gives moments), of which divalent Cu's lay 1.5 eV below the measured one, and the others from 0.7 below to 0.4 above, while in ionic oxides without moments most lines were about 1 eV too high."}, "notes": ["A positive shift is a higher binding energy than the reference's. The initial-state part is from the level's depth in the ground state, and the screening part is positive where the hole is screened less well than in the reference. Satellites, vibrations and surfaces are left out.", "The level's depth is from the crystal's own cell, and the screening part from two runs of the supercell with the same settings, with the hole and without. There the hole's atom is a species of its own, and the others may have softer PAW files.", "The reference was calculated at its measured structure.", "The remaining notes are on the crystal's structure and ground state.", "r²SCAN can give a metal moments that are too large, or that the real one lacks, and can choose the wrong order.", "r²SCAN's large moments on Mn made several metals' volumes over 5% too large in our tests."], "caution": "The crystal's structure or ground state is in some doubt; see the notes after the results.", "structure": {"cell": {"a": 2.847, "c": 3.626}, "sites": [["Mn", "1a", 0, 0, 0], ["Pd", "1d", 0.5, 0.5, 0.5]], "relaxed_in": "r²SCAN", "starting_structure": "a calculated one from the Materials Project"}, "values": {"binding_energy_from_the_fermi_level_eV": 336.97, "binding_energy_shift_eV": 1.89, "initial_state_part_eV": 1.21, "screening_part_eV": 0.68, "counted_from": "the Fermi level", "reference_counted_from": "the Fermi level"}, "ground_state": {"method": "r²SCAN", "program": "our DFT code", "energy_above_hull_meV_per_atom": 0, "magnetic_order": "antiferromagnetic"}, "notes_on_the_results": {"notes": ["The spins were started in the crystal's antiferromagnetic order. The reference, palladium, is calculated with no moments allowed, so any shift includes what the moments themselves do.", "The remaining notes are on the crystal's structure and ground state.", "The crystal's relaxation began in space group Pm-3m with 2 atoms in the primitive cell, and didn't keep that symmetry.", "Against the structure on which the magnetic orders were first compared, the lowest one's relaxation strains the crystal by up to 15.3%."]}, "run_times": {"this_property": ["VASP, r²SCAN ground state with its core levels, 2 runs: 15 s (1 atom, 24×24×24 k-mesh) and 3.1 min (4 atoms, 3,528 k-points, spin-polarised) on 16 vCPUs.", "VASP, r²SCAN ΔSCF core-level binding energy from a ground state and a core-hole run, 2 runs: 4.9 min (27 atoms, 4×4×4 k-mesh) and 9.1 min (32 atoms, 75 k-points, spin-polarised) on 16 vCPUs.", "Together these used 4.6 vCPU-hours.", "Its runs, timed or not, include those on its reference."]}}